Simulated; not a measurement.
{"formula": "CuCo2(PO4)2", "space_group": "P-1", "property": "electronic permittivity and Born charges", "method": {"name": "HSE06 perturbation theory, with the ions held, on the structure from r²SCAN+U (U = 2.3 eV on Co), in its magnetic order", "program": "dft", "known_error": "In our tests of HSE06 on 15 magnetic insulators, beside four in which it gave no value or didn't finish, the electronic permittivity was typically 6% from the measured one, and no crystal's mean error was much over 10%, except in two compounds of Eu, whose values were 20 and 51% too high."}, "notes": ["The indices and the reflectance, at normal incidence, hold well below the gap and above the vibrations, and the polarisability is by Clausius and Mossotti's relation. A single permittivity is a mean over directions, and the single index and the reflectance follow from the mean electronic permittivity. The principal indices are listed lowest first, and the birefringence is their spread.", "Tensors have x along a and y in the plane of a and b, and a Born tensor is that of the atom at its site's listed position, with a row for each direction of the field. An element's sites are numbered in the structure's order.", "The structure's stability wasn't tested in HSE06.", "The remaining notes are on the crystal's structure and ground state.", "r²SCAN+U can choose the wrong magnetic order, or give one to a crystal that really has none."], "caution": "The crystal's structure or ground state is in some doubt; see the notes after the results.", "structure": {"cell": {"a": 4.819, "b": 5.241, "c": 6.482, "alpha": 72.38, "beta": 86.6, "gamma": 68.45}, "sites": [["Cu", "1a", 0, 0, 0], ["Co", "2i", 0.289, 0.2486, 0.3171], ["P", "2i", 0.3608, 0.3522, 0.782], ["O", "2i", 0.1546, 0.6584, 0.6684], ["O", "2i", 0.2361, 0.2242, -0.0022], ["O", "2i", 0.3281, 0.6442, 0.1687], ["O", "2i", 0.3969, 0.1552, 0.638]], "relaxed_in": "r²SCAN+U (U = 2.3 eV on Co)", "starting_structure": "a calculated one from the Open Quantum Materials Database"}, "values": {"electronic_permittivity": 3.17, "refractive_index": 1.78, "principal_refractive_indices": [1.721, 1.786, 1.83], "birefringence": 0.109, "reflectance_below_the_gap": 0.079, "electronic_polarisability_Å3_per_formula_unit": 14.5, "electronic_permittivity_tensor": [[3.29, -0.04, 0.1], [-0.04, 3.19, -0.1], [0.1, -0.1, 3.02]], "born_charges_e": [{"site": "Cu", "mean": 2.04, "tensor": [[2.53, 0.02, 0.32], [0.03, 2.14, -0.35], [0.14, -0.52, 1.44]]}, {"site": "Co", "mean": 2.33, "tensor": [[2.21, 0, 0.07], [-0.19, 2.35, 0.02], [0.18, 0.02, 2.44]]}, {"site": "P", "mean": 3.65, "tensor": [[3.85, -0.2, -0.16], [0.04, 3.57, -0.01], [0.02, 0.31, 3.52]]}, {"site": "O1", "mean": -1.69, "tensor": [[-1.92, 0.49, -0.16], [0.47, -1.88, 0.32], [-0.14, 0.23, -1.27]]}, {"site": "O2", "mean": -1.72, "tensor": [[-1.75, -0.31, 0.55], [-0.3, -1.32, 0.03], [0.4, 0.09, -2.08]]}, {"site": "O3", "mean": -1.76, "tensor": [[-2.51, -0.04, -0.3], [-0.08, -1.54, 0.32], [-0.32, 0.27, -1.23]]}, {"site": "O4", "mean": -1.84, "tensor": [[-1.15, 0.06, -0.16], [0.05, -2.25, -0.5], [-0.21, -0.66, -2.1]]}]}, "ground_state": {"method": "r²SCAN+U", "program": "dft", "energy_above_hull_meV_per_atom": 0, "magnetic_order": "antiferromagnetic", "kind_of_order_is_decided_in_this_method": false}, "notes_on_the_results": {"notes": ["The remaining notes are on the crystal's structure and ground state.", "The magnetic order is undecided, since the lowest states are too close to rank with confidence.", "The crystal has moments on Cu, which has no U, and in our tests on such compounds the gap in r²SCAN+U was typically a third of HSE06's."]}, "run_times": {"this_property": ["HSE06 single point (26 atoms, 18 k-points, spin-polarised): 7.1 min on 16 vCPUs (AMD EPYC).", "HSE06 DFPT permittivity and Born charges with their ground state (26 atoms, 18 k-points, further k-points of its own for the field's response, spin-polarised): 6.6 min on 32 vCPUs (Intel Xeon).", "Together these used 5.4 vCPU-hours."]}}